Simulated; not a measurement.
{"formula": "HfSnCl6", "space_group": "P-31c", "property": "electric field gradients and quadrupole couplings", "method": {"name": "r²SCAN+rVV10", "program": "dft", "known_error": "In our tests on 74 crystals, 83 quadrupole couplings of various elements lay typically 10% from the measured ones, and within 25% four times in five, though small ones can be far off."}, "notes": ["The gradients are for atoms at rest. Vzz is the tensor's principal value of largest size. A coupling is the size of eQVzz/h, for the isotope's tabulated quadrupole moment Q (Stone, IAEA, INDC(NDS)-0833, 2021).", "Spin–orbit coupling is left out, which can move the gradients at and beside Hf and Sn. In our tests it moved some heavy elements' by next to nothing, and Bi's in Bi₂Se₃ by over half.", "The remaining notes are on the crystal's structure and ground state.", "The gap of a halide in r²SCAN+rVV10 is typically 25 to 35% too narrow, by our tests."], "values": {"sites": {"Hf": {"Vzz_1e21_V_per_m2": 1.17, "asymmetry": 0.0, "isotope": "177Hf", "quadrupole_coupling_size_MHz": 95.3, "highest_NQR_line_MHz": 20.4}, "Sn": {"Vzz_1e21_V_per_m2": 2.55, "asymmetry": 0.0}, "Cl": {"Vzz_1e21_V_per_m2": -6.59, "asymmetry": 0.54, "Vzz_axis": "at 90° to its shortest bond (to Hf)", "isotope": "35Cl", "quadrupole_coupling_size_MHz": 13.0, "highest_NQR_line_MHz": 6.82}}}, "structure": {"cell": {"a": 6.861, "c": 11.44}, "sites": [["Hf", "2c", "1/3", "2/3", 0.25], ["Sn", "2a", 0, 0, 0.25], ["Cl", "12i", 0.0416, 0.3728, 0.1261]], "relaxed_in": "r²SCAN+rVV10", "starting_structure": "a calculated one from the Open Quantum Materials Database"}, "ground_state": {"method": "r²SCAN+rVV10", "program": "dft", "energy_above_hull_meV_per_atom": 7, "magnetic_order": "none"}, "notes_on_the_results": {"notes": ["By Löwdin's projections, Cl's p orbital along the axis of Vzz holds 1.88 electrons, and the two across it 1.75 each on average. These counts move charge from anions to cations, so they compare only between sites with like neighbours, and to about 0.03 electron. In our tests an imbalance of under 0.2 electron followed the gradient poorly."]}, "run_times": {"this_property": ["r²SCAN+rVV10 single point with electric field gradients (16 atoms, 144 k-points): 13 s on 16 vCPUs (Intel Xeon).", "r²SCAN+rVV10 single point (16 atoms, 144 k-points): 24 s on 16 vCPUs (Intel Xeon).", "Together these used 9.9 vCPU-minutes."]}}